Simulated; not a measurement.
{"formula": "Li2ScSbSe4", "space_group": "P2/m", "property": "effective masses", "method": {"name": "r²SCAN without spin–orbit coupling or phonons, as the bare bands' conductivity masses, averaged over each edge's carriers at 300 K", "program": "The DFT code and BoltzTraP2 26.3.1", "known_error": "In our tests against HSE06 with spin–orbit coupling, r²SCAN's mean masses were 8% off for the electrons of 12 semiconductors and 13% off for the holes of nine, which were mostly too light."}, "notes": ["A carrier's mass is the harmonic mean over directions.", "The distance to the next band is the least at one k-point, among the states within 0.1 eV of the edge.", "Spin–orbit coupling on its heavy atoms can change the masses markedly.", "Coordinates of k are in the reciprocal axes of the conventional cell.", "The remaining notes are on the crystal's structure and ground state.", "The gap in r²SCAN is typically 20 to 30% too narrow, by our tests."], "caution": "Some of these results are doubtful; see the notes after them.", "values": {"electron_mass_mₑ": 0.84, "electron_masses_by_direction_mₑ": {"along b": 0.4, "along [101]": 1.0, "along [10−1]": 10}, "electron_density_of_states_mass_mₑ": 1.4, "effective_density_of_conduction_states_at_300_K_per_cm3": 4.2e+19, "conduction_bottom_at": "Γ", "distance_to_the_next_conduction_band_eV": 0.2, "hole_mass_mₑ": 0.31, "hole_masses_by_direction_mₑ": {"at 10° from c": 0.15, "at 10° from the normal to the bc plane": 0.65, "along b": 0.68}, "hole_density_of_states_mass_mₑ": 0.42, "effective_density_of_valence_states_at_300_K_per_cm3": 6.9e+18, "valence_top_at": "zone-boundary point k = (0, 0.5, 0)", "distance_to_the_next_valence_band_eV": 1.43}, "structure": {"cell": {"a": 6.847, "b": 3.946, "c": 6.925, "beta": 109.7}, "sites": [["Li", "1a", 0, 0, 0], ["Li", "1f", 0, 0.5, 0.5], ["Sc", "1e", 0.5, 0.5, 0], ["Sb", "1g", 0.5, 0, 0.5], ["Se", "2m", 0.2582, 0, 0.761], ["Se", "2n", 0.2493, 0.5, 0.2355]], "relaxed_in": "r²SCAN", "starting_structure": "a calculated one from the Alexandria database"}, "ground_state": {"method": "r²SCAN", "program": "dft", "energy_above_hull_meV_per_atom": 18, "magnetic_order": "none"}, "notes_on_the_results": {"notes": ["HSE06 puts the conduction bottom at zone-boundary point k = (0.5, 0, 0), so the electrons' masses may differ from these."]}, "run_times": {"this_property": ["r²SCAN single point with band energies (8 atoms, 54 k-points, bands at 91 k-points): 18 s on 4 vCPUs (Intel Xeon).", "r²SCAN single point with band energies, 4 runs (8 atoms, 54 k-points): from 4 s (bands at 298 k-points) to 9 s (bands at 264 k-points) on 16 vCPUs, summing to 25 s.", "BoltzTraP2, band interpolation and Boltzmann transport (8 atoms, 3 bands, 613 irreducible k-points): 5 s on 4 vCPUs (AMD EPYC).", "Together these used 8.2 vCPU-minutes."]}}